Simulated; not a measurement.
{"formula": "CsAuCl4", "space_group": "C2/c", "property": "surface energy and band edges", "of": {"face": "(0 0 1)", "terminations": ["half a plane of Cs, with Cl at 1.06 Å beneath it as cut", "half a plane of Cs, with Cl at 1.06 Å beneath it as cut"]}, "method": {"name": "r²SCAN+rVV10 on a slab, with HSE06 for the band edges that are marked so", "program": "dft", "known_error": "In our tests on ten faces, ionisation energies were on average 0.4 eV off in HSE06 and 0.8 in r²SCAN, and up to 1.1 and 1.7 too low (MgO), and seven faces' affinities 0.3 and 0.4 eV off on average, and up to 0.9 and 1.2; the surface energy is untested."}, "notes": ["The cut leaves half of one plane on each side, and a face that ends in a whole plane can have very different values.", "The cut breaks 14.4 Cs–Cl (3.50 to 4.05 Å) bonds per nm², for the two new faces together.", "The slab's two sides end in the same planes, but their atoms may lie differently, so its energy and stress are their means, and any pair of numbers has one for each.", "The slab is bare and stoichiometric. A learned potential (PET-OMat) chose its cut and starting positions, from which r²SCAN+rVV10 relaxed it, with its middle held. A reconstruction may have been missed.", "The values leave out spin–orbit coupling.", "The remaining notes are on the crystal's structure and ground state.", "In our tests on compounds of Rh, Ir, Pd, Pt or Au with oxygen or a halogen, the gap in r²SCAN+rVV10 was typically 30 to 50% narrower than HSE06's, which may itself be too wide."], "caution": "The crystal's structure or ground state is in some doubt; see the notes after the results.", "structure": {"cell": {"a": 13.476, "b": 6.176, "c": 9.123, "beta": 107.97}, "sites": [["Cs", "4e", 0, 0.158, 0.25], ["Au", "4c", 0.25, 0.25, 0], ["Cl", "8f", 0.0782, 0.3471, 0.9414], ["Cl", "8f", 0.2172, 0.0507, 0.6283]], "relaxed_in": "r²SCAN+rVV10", "starting_structure": "a calculated one from the Materials Project", "slab": {"atoms": 72, "thickness_A": 26.0, "surface_cell": {"a": 7.41, "b": 11.46, "gamma": 101.4}}}, "values": {"mean_surface_energy_J_per_m2": 0.22, "ionisation_energy_eV": [6.49, 6.45], "electron_affinity_eV": [4.48, 4.45], "ionisation_energy_hse06_eV": [7.13, 7.1], "electron_affinity_hse06_eV": [4.1, 4.07], "mean_tensile_surface_stress_averaged_over_directions_N_per_m": 0.1, "outer_atoms_move_out_from_slab_middle_A": [{"Cs": -0.37}, {"Cs": -0.33}]}, "ground_state": {"method": "r²SCAN+rVV10", "program": "dft", "energy_above_hull_meV_per_atom": 0, "magnetic_order": "none"}, "notes_on_the_results": {"notes": ["Another cut of this face gives 0.24 J/m².", "The remaining notes are on the crystal's structure and ground state.", "Learned potentials relaxed some other structures of this formula and put them higher, and DFT didn't calculate them, so one may still be lower."]}, "run_times": {"this_property": ["The learned potential PET-OMat, first guess at the structure, which DFT may not use (12 atoms): 13 s on 4 vCPUs (AMD EPYC).", "The learned potential PET-OMat, screening and relaxations of candidate slabs, 3 runs (at most 128 atoms): from 88 s (1 face) to 9.8 min (14 faces) on 16 vCPUs (AMD EPYC), summing to 13 min.", "r²SCAN+rVV10 relaxation in a fixed cell, 8 runs (6 k-points, cell with vacuum): from 32 s (36 atoms, 5 steps) to 3.9 min (72 atoms, 17 steps) on 16 vCPUs (AMD EPYC), summing to 10 min.", "r²SCAN+rVV10 single point, 14 runs: from 6 s (24 atoms, 18 k-points) to 57 s (72 atoms, 8 k-points, cell with vacuum) on 16 vCPUs (AMD EPYC), summing to 6.6 min.", "r²SCAN+rVV10 single point, 3 runs: from 13 s (12 atoms, 48 k-points) to 36 s (36 atoms, 2 k-points, cell with vacuum) on 4 vCPUs (Intel Xeon), summing to 71 s.", "r²SCAN+rVV10 single point with band energies, 4 runs (cell with vacuum): from 62 s (60 atoms, 8 k-points, bands at 14 k-points) to 2.1 min (72 atoms, 6 k-points, bands at 17 k-points) on 16 vCPUs (AMD EPYC), summing to 6.1 min.", "r²SCAN+rVV10 single point with band energies (12 atoms, 30 k-points, bands at 1 k-point): 12 s on 4 vCPUs (Intel Xeon).", "HSE06 single point with band energies (12 atoms, 30 k-points, bands at 3 k-points): 19 s on 16 vCPUs (AMD EPYC).", "HSE06 single point, 4 runs (cell with vacuum): from 34 s (36 atoms, 2 k-points) to 1.8 min (48 atoms, 4 k-points) on 16 vCPUs (AMD EPYC), summing to 4.8 min.", "Together these used 11 vCPU-hours.", "These runs were for 4 cuts of its faces together."]}}